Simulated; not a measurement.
{"formula": "LaMnGeO5", "space_group": "P-1", "property": "band gap and magnetic moments under pressure", "method": {"name": "r²SCAN+U (U = 1.7 eV on Mn), from cells of slightly less and more volume with the shape and atoms relaxed, at 0 K", "program": "dft", "known_error": "In our tests of r²SCAN on nine mostly stiff crystals without moments, the gap's dE/d ln V was on average 1.0 eV from the measured one and its dE/dP 7 meV per GPa, though a soft crystal's error per GPa can be many times that, and those tests say nothing of a magnet's slopes."}, "notes": ["The remaining notes are on the crystal's structure and ground state.", "In our tests on oxides, the gap in r²SCAN with a U missed measured ones by 0.5 eV on average, and was about as often too wide as too narrow.", "r²SCAN+U can choose the wrong magnetic order, or give one to a crystal that really has none."], "caution": "Some of these results are doubtful; see the notes after them.", "values": {"gap_slope_with_pressure_meV_per_GPa": null, "gap_slope_with_log_volume_eV": null, "least_direct_gap_slope_with_log_volume_eV": 0.1, "log_moment_slope_with_log_volume": 0.21, "hydrostatic_bulk_modulus_GPa": 122}, "structure": {"cell": {"a": 5.725, "b": 5.745, "c": 6.999, "alpha": 105.99, "beta": 99.37, "gamma": 107.07}, "sites": [["La", "2i", 0.3493, 0.6896, 0.2228], ["Mn", "1a", 0, 0, 0], ["Mn", "1b", 0, 0, 0.5], ["Ge", "2i", 0.301, 0.6635, 0.7342], ["O", "2i", 0.0645, 0.6758, 0.8672], ["O", "2i", 0.0614, 0.9145, 0.2384], ["O", "2i", 0.2612, 0.3521, 0.5754], ["O", "2i", 0.3218, 0.8691, 0.5907], ["O", "2i", 0.426, 0.2585, 0.0659]], "relaxed_in": "r²SCAN+U (U = 1.7 eV on Mn)", "starting_structure": "a calculated one from the Open Quantum Materials Database"}, "ground_state": {"method": "r²SCAN+U", "program": "dft", "energy_above_hull_meV_per_atom": 0, "band_gap_eV": 1.5, "magnetic_order": "antiferromagnetic"}, "notes_on_the_results": {"notes": ["With 2% less and more volume (steps of 0.02 in ln V), and the shape and atoms relaxed, in the same magnetic order, the pressure changes by +2.55 and −2.34 GPa, which is a bulk modulus of 122 GPa. Each 1% of volume changes a by 0.36%, b by 0.26% and c by 0.34%, and the angles too.", "The r²SCAN+U gap changes by −23 meV when squeezed and by +14 meV when stretched. Those make no single slope. The squeezed side alone gives a dE/d ln V of 1.17 eV and the stretched side 0.72, and neither counts as a result.", "The least direct gap changes by −4 meV when squeezed and by 0 meV when stretched, so its dE/d ln V is 0.10 eV and its dE/dP is −0.8 meV per GPa. The two sides differ, so that slope is rough.", "The integral of the spin density's size, which is 0.53 μB per atom, changes by −0.40% when squeezed and by +0.43% when stretched, so d ln m/d ln V is 0.21.", "A slope of under 1 eV in the volume is within the method's error, so even its sign is unsure."]}, "run_times": {"this_property": ["r²SCAN+U relaxation in a fixed cell, 9 runs (32 atoms, 120 k-points, spin-polarised): from 77 s (2 steps) to 3.4 min (6 steps) on 16 vCPUs (AMD EPYC), summing to 23 min.", "r²SCAN+U single point with band energies, 3 runs (32 atoms, 120 k-points, bands at 78 k-points, spin-polarised): 73 s to 1.7 min each on 16 vCPUs (AMD EPYC), summing to 4.2 min.", "Together these used 7.2 vCPU-hours."]}}